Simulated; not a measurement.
{"material": "CoAl on InGaP₂(110)", "family": "semiconductors under one contact", "design": {"semiconductor": "InGaP2", "face": "(110)", "contact": "CoAl"}, "name": "CoAl on InGaP₂(110)", "semiconductor": "InGaP2", "semiconductor_face": "(110)", "contact": "CoAl", "contact_structure": "CsCl type", "contact_space_group": "Pm-3m", "spin": "none, so any magnetic order is left out", "terminating_element": null, "segregated_element": null, "method": "Periodic cells of alternating semiconductor and contact, each with two interfaces and its own orientation of the contact, which takes the strain. The learned potential PET-MAD chose each cell's endings and arrangement. Our DFT code then relaxed all but the semiconductor's middle in r²SCAN (PAW, 480 eV). A barrier joins r²SCAN's Fermi level to the bulk's HSE06 band edges through the electrostatic potential in that middle, with spin–orbit coupling in the valence edge. It and the interface energy are means of the cell's two interfaces. The interface energy is against the bulk semiconductor and the strained contact, whose strain energy is the learned potential's, at the chemical potentials given, which are in the middle of any range that is left free, and against the pure element for any added atoms. That with no reservoir has each cell at the potentials that favour it least, of those that the two crystals allow with the difference between the two mixed elements held as given. A relaxation has settled once its forces are under 0.12 eV/Å and the next step promises under 0.03 eV, or once they are under 0.35 eV/Å and two steps have gained under 0.03 eV.", "check_against_measurements": {"summary": "The calculated electron barriers were compared with 84 published values, for cleanly laid metals and a few silicides on 16 semiconductors, and their difference between two semiconductors under one contact was 0.42 eV off (root mean square), or 0.38 eV without two partly finished cases. Diamond, SiC, GaN and ZnO were then set aside, as their barriers had been 0.6 to 1.2 eV off in separate checks of changing the contact, and on the other eleven it was 0.30 eV off, against 0.58 eV for predicting none, with barriers that were 0.16 eV too low on average, and nearly 0.4 eV on ZnS, ZnTe and CdTe. The difference between two contacts on one III–V crystal was worse than predicting none, and so was that between two nitrides or other such compounds on Si or Ge. On Ge, counting a later comparison, six of the seven contacts that were calculated under 0.35 eV measure 0.49 to 0.60. The ordered alloys, InAs, GaSb, AlSb, AlP, BP, BAs, BeTe, CdSe, the polar faces of CdS, compound contacts on any of these but Si and Ge, hole barriers, interface energies and the effect of changing the face are unchecked.", "properties": {"electron barrier": {"bar": "missed, with an error in a change of 0.42 eV, against a bar of 0.40 and 1.50 for predicting no change, once two partly finished cases are counted", "least_change_taken_as_resolved": "0.45 eV"}}, "failed": {"a barrier's change between two contacts on one III–V crystal": "an error in a change of 0.22 eV, against a bar of 0.40 and 0.17 for predicting no change", "a barrier's change between two nitrides or other such compounds on Si or Ge": "an error in a change of 0.36 eV, against a bar of 0.40 and 0.26 for predicting no change"}}, "notes": ["every interface is clean and at 0 K; the search lets the outer 3 to 4 Å of each crystal mix, which for a reactive metal can take up most or all of the contact, as that may be only 11 Å thick", "the search is short and can miss the lowest arrangement, and the barriers have no image lowering or band bending", "the k-mesh is shifted to leave out the zone's centre, so states at a band's very edge aren't sampled; a negative barrier means that the Fermi level lies in the band, and its size is rough", "VASP supplied the band edges' small steps from the k-mesh to the true extrema, and the spin–orbit shift", "the two mixed elements' chemical potentials differ as the energies of formation of InP and GaP do, or as nearly as the contact allows", "InGaP₂ is an ordered crystal, which stands for the alloy with equal parts"], "caution": "Some of these results are doubtful; see the notes after them.", "electron_barrier_eV": 0.66, "hole_barrier_eV": 1.07, "hse06_band_gap_eV": 1.73, "interface_energy_J_per_m2": 1.32, "interface_energy_with_no_reservoir_J_per_m2": 1.47, "values_are": "means over the cells", "cells_without_a_result": 0, "barrier_standard_error_eV": 0.1, "barrier_standard_error_is": "from the difference between a cell's two interfaces", "chemical_potentials_against_the_elements_eV": {"In": -0.35, "Ga": -0.64, "P": -0.35, "Co": -0.54, "Al": -0.54}, "cells": [{"contact_face": "(110)", "contact_strains_percent": [1.1, 0.2], "area_angstrom2": 45.7, "formula": "Al29Co28Ga14In13P28", "electron_barrier_eV": 0.58, "hole_barrier_eV": 1.16, "interface_energy_J_per_m2": 1.11, "k_mesh": [4, 4, 1], "largest_force_eV_per_angstrom": 0.022, "relaxation_settled": true, "thickest_mixed_layer_angstrom": 0.2, "contact_atoms": 57, "contact_atoms_over_3.6_angstrom_from_the_semiconductors": 40, "structure_from_the_learned_potential": {"lattice_angstrom": [[4.002, 5.714, 0.0], [-4.002, 5.714, 0.0], [3.668, -0.044, 41.153]], "species": ["Al", "Al", "Al", "Al", "Co", "Co", "Co", "Co", "Al", "Al", "Co", "Co", "Co", "Co", "Al", "Al", "P", "P", "Al", "In", "P", "P", "Ga", "Ga", "In", "In", "P", "P", "Ga", "P", "Ga", "P", "P", "In", "P", "In", "Ga", "P", "Ga", "P", "P", "In", "P", "In", "Ga", "P", "Ga", "P", "P", "In", "P", "In", "Ga", "P", "Ga", "P", "P", "P", "In", "In", "Ga", "Ga", "P", "P", "P", "P", "In", "In", "Ga", "Ga", "P", "P", "Co", "Co", "Co", "Co", "Al", "Al", "Al", "Al", "Co", "Co", "Co", "Co", "Al", "Al", "Al", "Al", "Al", "Al", "Al", "Al", "Co", "Co", "Co", "Co", "Al", "Al", "Al", "Al", "Co", "Co", "Co", "Co", "Al", "Al", "Al", "Al", "Co", "Co", "Co", "Co"], "cartesian_positions_angstrom": [[-1.032, 7.692, -15.578], [-1.035, 10.545, -15.584], [-1.032, 1.974, -15.568], [-1.035, 4.843, -15.588], [0.968, 6.261, -15.582], [-3.036, 6.26, -15.583], [0.968, 3.408, -15.581], [0.97, 9.121, -15.579], [0.983, 7.687, -13.617], [-3.022, 7.688, -13.626], [-1.017, 9.128, -13.528], [-1.019, 3.479, -13.565], [2.975, 6.185, -13.54], [-1.023, 6.256, -13.525], [0.964, 4.837, -13.578], [-3.041, 4.834, -13.578], [-1.204, 4.861, -11.752], [-1.211, 10.472, -11.717], [-0.945, 7.776, -11.558], [-0.925, 2.076, -11.433], [0.98, 7.523, -10.095], [-2.767, 7.467, -10.106], [-3.296, 5.175, -10.226], [0.671, 5.207, -10.216], [-2.046, 8.599, -7.947], [1.911, 8.602, -7.941], [-0.04, 10.178, -8.014], [-0.034, 4.422, -8.023], [4.002, 5.714, -6.003], [-2.001, 7.021, -6.003], [0.0, 5.714, -6.003], [2.001, 7.021, -6.003], [0.0, 10.119, -4.002], [2.001, 2.857, -4.002], [0.0, 4.406, -4.002], [-2.001, 2.857, -4.002], [4.002, 5.714, -2.001], [-2.001, 7.021, -2.001], [0.0, 5.714, -2.001], [2.001, 7.021, -2.001], [0.0, 10.119, 0.0], [2.001, 2.857, 0.0], [0.0, 4.406, 0.0], [-2.001, 2.857, 0.0], [4.002, 5.714, 2.001], [-2.001, 7.021, 2.001], [0.0, 5.714, 2.001], [2.001, 7.021, 2.001], [0.0, 10.119, 4.002], [2.001, 2.857, 4.002], [0.0, 4.406, 4.002], [-2.001, 2.857, 4.002], [4.002, 5.714, 6.003], [-2.001, 7.021, 6.003], [0.0, 5.714, 6.003], [2.001, 7.021, 6.003], [-0.016, 10.096, 7.981], [-0.016, 4.382, 7.981], [-2.015, 8.559, 8.018], [1.987, 8.559, 8.018], [0.073, 5.673, 9.95], [0.073, 11.386, 9.95], [-1.975, 7.028, 10.022], [2.027, 7.028, 10.022], [0.409, 4.749, 12.145], [0.409, 10.463, 12.146], [0.888, 2.219, 12.171], [0.888, 7.932, 12.171], [-1.5, 4.884, 13.572], [2.502, 4.884, 13.572], [-1.186, 7.617, 13.871], [2.816, 7.617, 13.871], [-1.381, 9.066, 15.568], [-1.381, 3.353, 15.568], [-1.385, 6.23, 15.595], [2.617, 6.23, 15.595], [0.641, 1.936, 15.627], [0.641, 7.65, 15.627], [0.617, 4.788, 15.642], [0.617, 10.501, 15.642], [-3.371, 6.22, 17.616], [0.631, 6.22, 17.616], [0.633, 3.362, 17.618], [0.633, 9.076, 17.618], [-1.371, 4.789, 17.621], [2.631, 4.789, 17.621], [-1.368, 7.651, 17.626], [2.634, 7.651, 17.626], [0.632, 4.791, 19.605], [0.632, 7.648, 19.606], [0.632, 10.505, 19.605], [0.632, 1.934, 19.606], [-1.368, 6.219, 19.612], [-1.368, 9.076, 19.613], [2.634, 6.219, 19.612], [-1.368, 3.363, 19.613], [-1.368, 4.791, 21.597], [-1.368, 7.648, 21.596], [2.634, 4.79, 21.597], [2.634, 7.648, 21.596], [-3.369, 6.219, 21.596], [0.633, 3.362, 21.596], [0.633, 6.219, 21.596], [0.633, 9.076, 21.596], [0.633, 10.504, 23.584], [0.634, 1.934, 23.587], [0.633, 4.79, 23.584], [0.632, 7.648, 23.587], [2.634, 6.22, 23.58], [-1.368, 3.362, 23.582], [-1.368, 6.22, 23.581], [-1.368, 9.074, 23.581]]}, "structure_relaxed_in_r2scan": {"lattice_angstrom": [[4.002, 5.714, 0.0], [-4.002, 5.714, 0.0], [3.673, -0.04, 41.138]], "species": ["Al", "Al", "Al", "Al", "Co", "Co", "Co", "Co", "Al", "Al", "Co", "Co", "Co", "Co", "Al", "Al", "P", "P", "Al", "In", "P", "P", "Ga", "Ga", "In", "In", "P", "P", "Ga", "P", "Ga", "P", "P", "In", "P", "In", "Ga", "P", "Ga", "P", "P", "In", "P", "In", "Ga", "P", "Ga", "P", "P", "In", "P", "In", "Ga", "P", "Ga", "P", "P", "P", "In", "In", "Ga", "Ga", "P", "P", "P", "P", "In", "In", "Ga", "Ga", "P", "P", "Co", "Co", "Co", "Co", "Al", "Al", "Al", "Al", "Co", "Co", "Co", "Co", "Al", "Al", "Al", "Al", "Al", "Al", "Al", "Al", "Co", "Co", "Co", "Co", "Al", "Al", "Al", "Al", "Co", "Co", "Co", "Co", "Al", "Al", "Al", "Al", "Co", "Co", "Co", "Co"], "cartesian_positions_angstrom": [[-1.031, 7.688, -15.56], [-1.036, 10.54, -15.574], [-1.032, 1.972, -15.549], [-1.035, 4.839, -15.577], [0.968, 6.257, -15.574], [-3.038, 6.256, -15.575], [0.966, 3.406, -15.576], [0.969, 9.118, -15.574], [0.991, 7.685, -13.615], [-3.021, 7.685, -13.624], [-1.015, 9.129, -13.521], [-1.015, 3.488, -13.553], [2.983, 6.167, -13.53], [-1.014, 6.249, -13.515], [0.967, 4.832, -13.584], [-3.036, 4.83, -13.584], [-1.208, 4.861, -11.761], [-1.213, 10.476, -11.729], [-0.932, 7.766, -11.564], [-0.917, 2.051, -11.437], [0.985, 7.508, -10.093], [-2.75, 7.457, -10.109], [-3.289, 5.161, -10.23], [0.674, 5.186, -10.22], [-2.055, 8.59, -7.954], [1.902, 8.594, -7.95], [-0.049, 10.183, -8.009], [-0.042, 4.424, -8.012], [4.002, 5.714, -6.003], [-2.001, 7.021, -6.003], [0.0, 5.714, -6.003], [2.001, 7.021, -6.003], [0.0, 10.119, -4.002], [2.001, 2.857, -4.002], [0.0, 4.406, -4.002], [-2.001, 2.857, -4.002], [4.002, 5.714, -2.001], [-2.001, 7.021, -2.001], [0.0, 5.714, -2.001], [2.001, 7.021, -2.001], [0.0, 10.119, 0.0], [2.001, 2.857, 0.0], [0.0, 4.406, 0.0], [-2.001, 2.857, 0.0], [4.002, 5.714, 2.001], [-2.001, 7.021, 2.001], [0.0, 5.714, 2.001], [2.001, 7.021, 2.001], [0.0, 10.119, 4.002], [2.001, 2.857, 4.002], [0.0, 4.406, 4.002], [-2.001, 2.857, 4.002], [4.002, 5.714, 6.003], [-2.001, 7.021, 6.003], [0.0, 5.714, 6.003], [2.001, 7.021, 6.003], [-0.023, 10.103, 7.981], [-0.023, 4.39, 7.981], [-2.021, 8.56, 8.021], [1.981, 8.56, 8.021], [0.061, 5.681, 9.963], [0.061, 11.395, 9.963], [-1.983, 7.028, 10.02], [2.019, 7.028, 10.02], [0.385, 4.722, 12.14], [0.385, 10.436, 12.14], [0.907, 2.198, 12.18], [0.907, 7.912, 12.18], [-1.516, 4.864, 13.579], [2.486, 4.864, 13.579], [-1.161, 7.622, 13.868], [2.841, 7.622, 13.869], [-1.388, 9.06, 15.552], [-1.388, 3.348, 15.552], [-1.388, 6.237, 15.576], [2.614, 6.236, 15.576], [0.64, 1.936, 15.629], [0.64, 7.649, 15.629], [0.615, 4.789, 15.65], [0.615, 10.502, 15.65], [-3.364, 6.222, 17.613], [0.638, 6.222, 17.613], [0.639, 3.36, 17.613], [0.639, 9.074, 17.613], [-1.366, 4.79, 17.604], [2.636, 4.79, 17.604], [-1.361, 7.65, 17.614], [2.641, 7.65, 17.614], [0.637, 4.792, 19.594], [0.638, 7.648, 19.597], [0.637, 10.505, 19.594], [0.638, 1.934, 19.597], [-1.363, 6.219, 19.606], [-1.363, 9.077, 19.606], [2.639, 6.219, 19.606], [-1.363, 3.364, 19.606], [-1.364, 4.792, 21.591], [-1.363, 7.648, 21.591], [2.638, 4.791, 21.591], [2.639, 7.648, 21.59], [-3.365, 6.22, 21.591], [0.637, 3.363, 21.59], [0.638, 6.22, 21.591], [0.638, 9.077, 21.59], [0.638, 10.505, 23.582], [0.64, 1.935, 23.586], [0.638, 4.791, 23.581], [0.637, 7.648, 23.586], [2.639, 6.221, 23.576], [-1.363, 3.361, 23.576], [-1.363, 6.222, 23.576], [-1.363, 9.075, 23.576]]}}, {"contact_face": "(110)", "contact_strains_percent": [1.1, 0.2], "area_angstrom2": 68.6, "formula": "Al41Co41Ga18In21P39", "electron_barrier_eV": 0.59, "hole_barrier_eV": 1.15, "interface_energy_J_per_m2": 1.49, "rough_electron_barriers_at_the_semiconductors_upper_and_lower_faces_from_the_field_in_its_middle_eV": [0.32, 0.85], "k_mesh": [4, 4, 1], "largest_force_eV_per_angstrom": 0.052, "relaxation_settled": true, "thickest_mixed_layer_angstrom": 2.1, "contact_atoms": 82, "contact_atoms_over_3.6_angstrom_from_the_semiconductors": 52, "structure_from_the_learned_potential": {"lattice_angstrom": [[4.002, 5.714, 0.0], [-8.004, 5.714, 0.0], [-1.449, -1.843, 40.233]], "species": ["Co", "Co", "Al", "Al", "Al", "Co", "Al", "Al", "Co", "Co", "Co", "Al", "P", "Co", "Al", "Co", "Al", "Co", "Co", "Al", "Al", "Co", "Al", "P", "P", "In", "In", "In", "P", "Ga", "P", "Ga", "Ga", "P", "In", "In", "In", "P", "P", "P", "Ga", "P", "Ga", "P", "Ga", "P", "P", "In", "P", "In", "P", "In", "Ga", "P", "Ga", "P", "Ga", "P", "P", "In", "P", "In", "P", "In", "Ga", "P", "Ga", "P", "Ga", "P", "P", "In", "P", "In", "P", "In", "Ga", "P", "Ga", "P", "Ga", "P", "P", "P", "P", "In", "In", "In", "P", "Ga", "Ga", "P", "Ga", "P", "In", "P", "In", "In", "Al", "P", "Co", "Co", "Co", "Al", "Al", "Co", "Al", "Al", "Al", "Co", "P", "Co", "Co", "Co", "Al", "Co", "Al", "Al", "Co", "Al", "Co", "Al", "Co", "Al", "Al", "Al", "Al", "Al", "Al", "Al", "Co", "Co", "Co", "Co", "Co", "Co", "Al", "Al", "Al", "Al", "Al", "Al", "Co", "Co", "Co", "Co", "Co", "Co", "Al", "Al", "Al", "Al", "Al", "Al", "Co", "Co", "Co", "Co", "Co", "Co"], "cartesian_positions_angstrom": [[-3.58, 9.872, -16.093], [1.726, 3.176, -16.067], [-2.899, 3.618, -16.047], [-4.206, 7.52, -16.045], [-6.933, 6.516, -16.041], [-4.883, 5.092, -16.042], [2.41, 5.572, -16.038], [-0.275, 4.603, -16.03], [0.403, 7.002, -16.035], [-0.911, 2.221, -16.003], [-2.287, 6.0, -15.994], [-1.612, 8.42, -15.966], [-3.668, 5.571, -14.22], [-5.47, 6.937, -14.184], [-4.969, 9.379, -14.18], [0.985, 5.089, -14.1], [-2.247, 10.38, -14.093], [-4.204, 3.283, -14.03], [3.745, 5.958, -14.025], [-0.862, 6.631, -14.009], [1.775, 7.441, -13.983], [-1.686, 4.357, -13.952], [0.408, 2.636, -13.95], [-0.099, 4.589, -12.287], [-3.905, 10.348, -12.113], [-1.771, 8.624, -12.007], [-5.449, 7.966, -11.923], [-2.829, 3.639, -11.725], [1.96, 7.183, -10.244], [0.028, 5.771, -10.104], [-2.028, 7.049, -10.039], [-4.058, 11.538, -10.04], [-3.871, 5.455, -9.934], [-5.891, 6.846, -9.808], [-1.961, 2.78, -8.055], [-2.01, 8.596, -8.003], [-5.998, 8.616, -7.974], [-0.009, 4.434, -8.085], [-4.015, 10.171, -8.05], [-3.945, 4.336, -7.886], [-4.002, 5.714, -6.003], [-2.001, 7.021, -6.003], [4.002, 5.714, -6.003], [-6.003, 7.021, -6.003], [0.0, 5.714, -6.003], [2.001, 7.021, -6.003], [-4.002, 4.406, -4.002], [-2.001, 8.57, -4.002], [-4.002, 10.119, -4.002], [2.001, 2.857, -4.002], [0.0, 4.406, -4.002], [-2.001, 2.857, -4.002], [-4.002, 5.714, -2.001], [-2.001, 7.021, -2.001], [4.002, 5.714, -2.001], [-6.003, 7.021, -2.001], [0.0, 5.714, -2.001], [2.001, 7.021, -2.001], [-4.002, 4.406, 0.0], [-2.001, 8.57, 0.0], [-4.002, 10.119, 0.0], [2.001, 2.857, 0.0], [0.0, 4.406, 0.0], [-2.001, 2.857, 0.0], [-4.002, 5.714, 2.001], [-2.001, 7.021, 2.001], [4.002, 5.714, 2.001], [-6.003, 7.021, 2.001], [0.0, 5.714, 2.001], [2.001, 7.021, 2.001], [-4.002, 4.406, 4.002], [-2.001, 8.57, 4.002], [-4.002, 10.119, 4.002], [2.001, 2.857, 4.002], [0.0, 4.406, 4.002], [-2.001, 2.857, 4.002], [-4.002, 5.714, 6.003], [-2.001, 7.021, 6.003], [4.002, 5.714, 6.003], [-6.003, 7.021, 6.003], [0.0, 5.714, 6.003], [2.001, 7.021, 6.003], [0.022, 4.378, 7.933], [-4.015, 4.44, 8.004], [-4.007, 10.114, 8.075], [-1.984, 8.597, 7.975], [-2.007, 2.884, 7.991], [-6.002, 8.551, 8.018], [-1.896, 6.9, 9.85], [0.106, 5.541, 9.966], [-4.024, 5.828, 9.934], [1.976, 7.059, 10.007], [-4.071, 11.402, 10.09], [-6.105, 7.128, 10.242], [0.89, 3.854, 11.915], [-3.981, 4.648, 12.024], [-1.911, 8.022, 12.028], [-1.988, 2.707, 12.137], [-5.995, 5.858, 12.268], [-4.079, 10.076, 12.297], [2.266, 4.343, 14.115], [-4.412, 6.046, 14.096], [-0.376, 3.385, 14.195], [-3.704, 8.429, 14.202], [-2.412, 4.695, 14.205], [-3.123, 10.934, 14.211], [-6.388, 7.611, 14.236], [-0.989, 0.947, 14.243], [-1.021, 9.4, 14.294], [-1.591, 7.012, 14.324], [0.295, 5.703, 14.385], [0.969, 7.873, 14.395], [-0.989, 5.162, 16.186], [-5.027, 7.992, 16.198], [-5.702, 5.622, 16.193], [1.61, 6.06, 16.21], [-3.04, 6.565, 16.2], [-4.383, 10.383, 16.208], [-2.398, 8.966, 16.234], [0.987, 3.698, 16.224], [-3.694, 4.199, 16.241], [-1.687, 2.778, 16.238], [0.31, 1.346, 16.241], [-0.388, 7.562, 16.322], [-3.705, 8.477, 18.213], [0.301, 5.618, 18.227], [-6.362, 7.522, 18.214], [-1.04, 9.442, 18.226], [-2.362, 4.673, 18.219], [2.969, 6.573, 18.217], [-4.365, 6.096, 18.214], [-0.364, 3.243, 18.219], [-3.036, 10.861, 18.217], [-1.709, 7.046, 18.237], [0.976, 8.005, 18.241], [2.304, 4.192, 18.213], [-3.038, 6.571, 20.218], [0.967, 3.719, 20.208], [-5.699, 5.622, 20.212], [-0.368, 7.523, 20.219], [-1.697, 2.765, 20.216], [-4.367, 10.384, 20.205], [-3.698, 4.192, 20.217], [0.302, 1.337, 20.206], [-2.367, 8.954, 20.209], [-1.036, 5.144, 20.215], [1.636, 6.097, 20.208], [-5.035, 8.001, 20.202], [-2.372, 4.671, 22.218], [-6.377, 7.53, 22.189], [-1.026, 9.429, 22.197], [0.301, 5.618, 22.208], [2.963, 6.568, 22.199], [-3.698, 8.481, 22.188], [0.973, 7.992, 22.201], [-3.032, 10.856, 22.195], [-1.704, 7.051, 22.209], [-0.374, 3.244, 22.2], [2.299, 4.198, 22.184], [-4.358, 6.098, 22.219]]}, "structure_relaxed_in_r2scan": {"lattice_angstrom": [[4.002, 5.714, 0.0], [-8.004, 5.714, 0.0], [-1.437, -1.849, 40.215]], "species": ["Co", "Co", "Al", "Al", "Al", "Co", "Al", "Al", "Co", "Co", "Co", "Al", "P", "Co", "Al", "Co", "Al", "Co", "Co", "Al", "Al", "Co", "Al", "P", "P", "In", "In", "In", "P", "Ga", "P", "Ga", "Ga", "P", "In", "In", "In", "P", "P", "P", "Ga", "P", "Ga", "P", "Ga", "P", "P", "In", "P", "In", "P", "In", "Ga", "P", "Ga", "P", "Ga", "P", "P", "In", "P", "In", "P", "In", "Ga", "P", "Ga", "P", "Ga", "P", "P", "In", "P", "In", "P", "In", "Ga", "P", "Ga", "P", "Ga", "P", "P", "P", "P", "In", "In", "In", "P", "Ga", "Ga", "P", "Ga", "P", "In", "P", "In", "In", "Al", "P", "Co", "Co", "Co", "Al", "Al", "Co", "Al", "Al", "Al", "Co", "P", "Co", "Co", "Co", "Al", "Co", "Al", "Al", "Co", "Al", "Co", "Al", "Co", "Al", "Al", "Al", "Al", "Al", "Al", "Al", "Co", "Co", "Co", "Co", "Co", "Co", "Al", "Al", "Al", "Al", "Al", "Al", "Co", "Co", "Co", "Co", "Co", "Co", "Al", "Al", "Al", "Al", "Al", "Al", "Co", "Co", "Co", "Co", "Co", "Co"], "cartesian_positions_angstrom": [[-3.591, 9.877, -16.077], [1.716, 3.175, -16.071], [-2.904, 3.639, -16.011], [-4.212, 7.521, -16.015], [-6.938, 6.52, -16.017], [-4.892, 5.098, -16.017], [2.392, 5.577, -16.018], [-0.28, 4.618, -16.022], [0.4, 7.026, -16.037], [-0.926, 2.225, -16.009], [-2.291, 6.011, -15.988], [-1.617, 8.434, -15.96], [-3.66, 5.6, -14.198], [-5.488, 6.958, -14.156], [-4.992, 9.392, -14.169], [0.958, 5.131, -14.098], [-2.261, 10.405, -14.076], [-4.221, 3.311, -14.013], [3.719, 5.98, -14.018], [-0.885, 6.632, -14.026], [1.747, 7.447, -13.967], [-1.656, 4.348, -13.933], [0.379, 2.655, -14.02], [0.03, 4.422, -12.233], [-3.968, 10.345, -12.112], [-1.805, 8.639, -11.995], [-5.85, 8.143, -11.89], [-2.821, 3.646, -11.717], [1.967, 7.192, -10.233], [0.056, 5.742, -10.124], [-1.994, 7.029, -10.059], [-4.058, 11.527, -10.027], [-3.866, 5.473, -9.957], [-5.89, 6.826, -9.83], [-1.966, 2.792, -8.054], [-2.003, 8.584, -8.019], [-5.998, 8.59, -7.991], [0.003, 4.43, -8.069], [-4.017, 10.154, -8.034], [-3.955, 4.346, -7.887], [-4.002, 5.714, -6.003], [-2.001, 7.021, -6.003], [4.002, 5.714, -6.003], [-6.003, 7.021, -6.003], [0.0, 5.714, -6.003], [2.001, 7.021, -6.003], [-4.002, 4.406, -4.002], [-2.001, 8.57, -4.002], [-4.002, 10.119, -4.002], [2.001, 2.857, -4.002], [0.0, 4.406, -4.002], [-2.001, 2.857, -4.002], [-4.002, 5.714, -2.001], [-2.001, 7.021, -2.001], [4.002, 5.714, -2.001], [-6.003, 7.021, -2.001], [0.0, 5.714, -2.001], [2.001, 7.021, -2.001], [-4.002, 4.406, 0.0], [-2.001, 8.57, 0.0], [-4.002, 10.119, 0.0], [2.001, 2.857, 0.0], [0.0, 4.406, 0.0], [-2.001, 2.857, 0.0], [-4.002, 5.714, 2.001], [-2.001, 7.021, 2.001], [4.002, 5.714, 2.001], [-6.003, 7.021, 2.001], [0.0, 5.714, 2.001], [2.001, 7.021, 2.001], [-4.002, 4.406, 4.002], [-2.001, 8.57, 4.002], [-4.002, 10.119, 4.002], [2.001, 2.857, 4.002], [0.0, 4.406, 4.002], [-2.001, 2.857, 4.002], [-4.002, 5.714, 6.003], [-2.001, 7.021, 6.003], [4.002, 5.714, 6.003], [-6.003, 7.021, 6.003], [0.0, 5.714, 6.003], [2.001, 7.021, 6.003], [0.02, 4.382, 7.925], [-4.02, 4.43, 7.996], [-4.007, 10.116, 8.065], [-1.991, 8.58, 7.995], [-2.001, 2.877, 8.001], [-6.007, 8.554, 8.019], [-1.903, 6.882, 9.867], [0.122, 5.543, 9.971], [-4.035, 5.812, 9.934], [1.986, 7.062, 10.023], [-4.059, 11.41, 10.09], [-6.115, 7.161, 10.252], [0.839, 3.873, 11.933], [-4.019, 4.647, 12.013], [-1.983, 8.061, 12.026], [-2.054, 2.691, 12.163], [-6.019, 5.866, 12.285], [-4.11, 10.082, 12.317], [2.243, 4.324, 14.105], [-4.386, 6.032, 14.082], [-0.379, 3.368, 14.197], [-3.697, 8.428, 14.229], [-2.402, 4.683, 14.217], [-3.126, 10.916, 14.21], [-6.383, 7.6, 14.26], [-0.999, 0.926, 14.248], [-1.01, 9.382, 14.314], [-1.564, 6.998, 14.314], [0.317, 5.703, 14.406], [0.979, 7.868, 14.409], [-0.989, 5.152, 16.186], [-5.021, 7.987, 16.202], [-5.699, 5.616, 16.185], [1.622, 6.059, 16.228], [-3.032, 6.563, 16.186], [-4.378, 10.378, 16.211], [-2.39, 8.957, 16.24], [0.994, 3.701, 16.219], [-3.689, 4.197, 16.247], [-1.679, 2.77, 16.241], [0.313, 1.345, 16.237], [-0.379, 7.552, 16.318], [-3.701, 8.479, 18.217], [0.306, 5.617, 18.23], [-6.358, 7.522, 18.215], [-1.037, 9.443, 18.226], [-2.358, 4.675, 18.22], [2.974, 6.568, 18.221], [-4.359, 6.1, 18.202], [-0.359, 3.242, 18.214], [-3.028, 10.863, 18.211], [-1.706, 7.044, 18.229], [0.978, 8.008, 18.237], [2.306, 4.19, 18.211], [-3.034, 6.574, 20.217], [0.972, 3.72, 20.207], [-5.695, 5.624, 20.21], [-0.366, 7.526, 20.216], [-1.693, 2.767, 20.215], [-4.362, 10.386, 20.204], [-3.694, 4.196, 20.212], [0.307, 1.339, 20.203], [-2.362, 8.955, 20.207], [-1.033, 5.146, 20.21], [1.637, 6.101, 20.207], [-5.03, 8.002, 20.203], [-2.37, 4.674, 22.215], [-6.371, 7.533, 22.188], [-1.02, 9.432, 22.196], [0.301, 5.624, 22.201], [2.966, 6.571, 22.19], [-3.692, 8.487, 22.191], [0.975, 7.995, 22.199], [-3.025, 10.857, 22.2], [-1.7, 7.057, 22.21], [-0.369, 3.246, 22.195], [2.3, 4.204, 22.187], [-4.358, 6.102, 22.214]]}}, {"contact_face": "(100)", "contact_strains_percent": [0.2, -4.6], "area_angstrom2": 91.5, "formula": "Al50Co56Ga32In28P61", "electron_barrier_eV": 0.83, "hole_barrier_eV": 0.91, "interface_energy_J_per_m2": 1.34, "rough_electron_barriers_at_the_semiconductors_upper_and_lower_faces_from_the_field_in_its_middle_eV": [0.96, 0.69], "k_mesh": [4, 2, 1], "largest_force_eV_per_angstrom": 0.075, "relaxation_settled": true, "thickest_mixed_layer_angstrom": 0.6, "contact_atoms": 106, "contact_atoms_over_3.6_angstrom_from_the_semiconductors": 64, "structure_from_the_learned_potential": {"lattice_angstrom": [[8.004, 0.0, 0.0], [0.0, 11.427, 0.0], [3.983, -3.044, 42.982]], "species": ["Co", "Co", "Co", "Co", "Co", "Co", "Co", "Co", "Co", "Co", "Co", "Co", "Al", "Al", "Al", "Al", "Al", "Al", "Al", "Al", "Al", "Al", "Al", "Al", "Co", "Co", "Co", "Co", "Co", "Co", "Co", "Co", "P", "P", "P", "Ga", "Ga", "P", "P", "Ga", "Ga", "In", "In", "P", "P", "In", "In", "P", "P", "P", "P", "Ga", "Ga", "P", "P", "Ga", "Ga", "In", "In", "In", "In", "P", "P", "P", "P", "Ga", "P", "Ga", "P", "Ga", "P", "Ga", "P", "P", "In", "P", "In", "P", "In", "P", "In", "Ga", "P", "Ga", "P", "Ga", "P", "Ga", "P", "P", "In", "P", "In", "P", "In", "P", "In", "Ga", "P", "Ga", "P", "Ga", "P", "Ga", "P", "P", "In", "P", "In", "P", "In", "P", "In", "Ga", "P", "Ga", "P", "Ga", "P", "Ga", "P", "P", "P", "P", "P", "In", "In", "In", "In", "Ga", "Ga", "Ga", "Ga", "P", "P", "P", "P", "P", "P", "In", "In", "P", "P", "In", "In", "Ga", "Ga", "Ga", "Ga", "Al", "Al", "P", "P", "P", "P", "Co", "Co", "Co", "Co", "Co", "Co", "Co", "Co", "Co", "Co", "Co", "Co", "Al", "Al", "Al", "Al", "Al", "Al", "Al", "Al", "Al", "Al", "Al", "Al", "Co", "Co", "Co", "Co", "Co", "Co", "Co", "Co", "Co", "Co", "Co", "Co", "Al", "Al", "Al", "Al", "Al", "Al", "Al", "Al", "Al", "Al", "Al", "Al", "Co", "Co", "Co", "Co", "Co", "Co", "Co", "Co", "Co", "Co", "Co", "Co", "Al", "Al", "Al", "Al", "Al", "Al", "Al", "Al", "Al", "Al", "Al", "Al"], "cartesian_positions_angstrom": [[6.015, 7.391, -18.539], [8.016, 1.688, -18.496], [4.011, 1.689, -18.496], [6.014, 11.211, -18.503], [2.012, 11.209, -18.501], [2.013, 7.363, -18.481], [8.016, 9.299, -18.495], [4.012, 9.299, -18.495], [4.01, 5.524, -18.476], [0.015, 5.524, -18.476], [2.011, 3.61, -18.461], [6.014, 3.614, -18.462], [6.014, 9.259, -17.101], [2.012, 9.252, -17.089], [6.012, 1.672, -17.068], [6.013, 5.549, -17.058], [2.01, 1.674, -17.058], [8.015, 11.225, -17.026], [4.009, 11.225, -17.026], [7.996, 7.404, -17.008], [4.033, 7.404, -17.007], [4.009, 3.623, -16.998], [8.016, 3.622, -16.999], [2.011, 5.502, -16.962], [4.018, 9.357, -15.588], [8.015, 9.358, -15.587], [6.015, 3.505, -15.565], [2.011, 3.54, -15.551], [0.023, 1.663, -15.428], [4.0, 1.662, -15.427], [6.015, 11.202, -15.413], [2.012, 11.195, -15.408], [6.009, 5.652, -14.718], [6.016, 9.025, -14.672], [2.013, 9.026, -14.658], [3.905, 4.434, -14.362], [0.112, 4.44, -14.364], [6.014, 1.742, -14.34], [2.01, 1.743, -14.315], [8.011, 11.152, -13.956], [4.014, 11.151, -13.957], [6.013, 8.72, -12.087], [2.011, 8.772, -12.06], [3.972, 4.183, -11.976], [0.055, 4.186, -11.977], [6.016, 2.706, -11.937], [2.012, 2.613, -11.88], [4.027, 10.272, -11.8], [8.001, 10.272, -11.799], [6.01, 7.004, -10.206], [2.008, 7.032, -10.196], [0.016, 5.689, -10.138], [3.998, 5.688, -10.138], [6.011, 1.292, -9.871], [2.008, 1.242, -9.817], [4.023, 11.447, -9.784], [7.997, 11.447, -9.784], [6.008, 8.474, -8.076], [2.006, 8.495, -8.065], [6.008, 2.932, -7.964], [2.006, 2.935, -7.959], [4.007, 4.479, -8.045], [0.004, 4.479, -8.045], [8.0, 10.026, -7.93], [4.016, 10.026, -7.93], [8.004, 0.0, -6.003], [6.003, 7.021, -6.003], [8.004, 5.714, -6.003], [6.003, 1.308, -6.003], [4.002, 0.0, -6.003], [2.001, 7.021, -6.003], [4.002, 5.714, -6.003], [2.001, 1.308, -6.003], [8.004, 10.119, -4.002], [6.003, 8.57, -4.002], [8.004, 4.406, -4.002], [6.003, 2.857, -4.002], [4.002, 10.119, -4.002], [2.001, 8.57, -4.002], [4.002, 4.406, -4.002], [2.001, 2.857, -4.002], [8.004, 0.0, -2.001], [6.003, 7.021, -2.001], [8.004, 5.714, -2.001], [6.003, 1.308, -2.001], [4.002, 0.0, -2.001], [2.001, 7.021, -2.001], [4.002, 5.714, -2.001], [2.001, 1.308, -2.001], [8.004, 10.119, 0.0], [6.003, 8.57, 0.0], [8.004, 4.406, 0.0], [6.003, 2.857, 0.0], [4.002, 10.119, 0.0], [2.001, 8.57, 0.0], [4.002, 4.406, 0.0], [2.001, 2.857, 0.0], [8.004, 0.0, 2.001], [6.003, 7.021, 2.001], [8.004, 5.714, 2.001], [6.003, 1.308, 2.001], [4.002, 0.0, 2.001], [2.001, 7.021, 2.001], [4.002, 5.714, 2.001], [2.001, 1.308, 2.001], [8.004, 10.119, 4.002], [6.003, 8.57, 4.002], [8.004, 4.406, 4.002], [6.003, 2.857, 4.002], [4.002, 10.119, 4.002], [2.001, 8.57, 4.002], [4.002, 4.406, 4.002], [2.001, 2.857, 4.002], [8.004, 0.0, 6.003], [6.003, 7.021, 6.003], [8.004, 5.714, 6.003], [6.003, 1.308, 6.003], [4.002, 0.0, 6.003], [2.001, 7.021, 6.003], [4.002, 5.714, 6.003], [2.001, 1.308, 6.003], [7.999, 10.093, 7.972], [3.997, 10.093, 7.972], [8.0, 4.43, 8.014], [3.998, 4.43, 8.014], [5.998, 8.56, 8.012], [1.996, 8.56, 8.012], [5.998, 2.865, 8.017], [1.996, 2.865, 8.017], [7.997, 11.342, 9.99], [3.995, 11.342, 9.99], [7.994, 5.787, 9.988], [3.991, 5.787, 9.988], [5.997, 1.205, 9.958], [1.995, 1.205, 9.958], [1.991, 7.089, 10.061], [5.993, 7.089, 10.061], [7.997, 4.296, 11.835], [3.995, 4.296, 11.834], [5.994, 2.76, 11.9], [1.992, 2.76, 11.9], [7.991, 10.201, 12.056], [3.989, 10.201, 12.056], [5.987, 8.517, 12.245], [1.985, 8.517, 12.245], [5.994, 6.431, 14.119], [1.991, 6.431, 14.119], [7.995, 11.451, 14.171], [3.993, 11.451, 14.171], [3.993, 4.508, 14.179], [7.995, 4.508, 14.179], [1.992, 2.379, 14.46], [5.994, 2.379, 14.46], [7.995, 8.28, 14.805], [3.993, 8.28, 14.805], [3.994, 2.431, 15.519], [7.996, 2.431, 15.519], [1.992, 4.338, 15.612], [5.994, 4.338, 15.612], [5.996, 0.572, 15.671], [1.994, 0.572, 15.672], [7.996, 6.316, 15.765], [3.994, 6.316, 15.765], [1.993, 8.181, 15.884], [5.995, 8.181, 15.884], [7.995, 10.027, 15.964], [3.993, 10.027, 15.964], [7.995, 4.322, 17.179], [3.993, 4.322, 17.179], [7.996, 0.596, 17.23], [3.994, 0.596, 17.23], [5.994, 2.446, 17.225], [1.992, 2.446, 17.226], [1.992, 6.24, 17.25], [5.994, 6.24, 17.25], [1.992, 10.107, 17.291], [5.994, 10.107, 17.291], [7.995, 8.152, 17.399], [3.993, 8.152, 17.399], [1.993, 4.342, 18.679], [5.995, 4.341, 18.678], [7.996, 2.46, 18.699], [3.994, 2.46, 18.699], [7.996, 6.229, 18.718], [3.994, 6.229, 18.718], [1.993, 0.574, 18.726], [5.995, 0.573, 18.727], [7.996, 10.101, 18.756], [3.994, 10.101, 18.756], [5.995, 8.163, 18.768], [1.993, 8.163, 18.767], [3.993, 8.166, 20.179], [7.994, 8.166, 20.179], [5.994, 10.083, 20.176], [3.994, 0.566, 20.166], [1.992, 10.084, 20.174], [7.995, 0.566, 20.166], [5.994, 2.459, 20.152], [3.993, 4.346, 20.147], [1.992, 2.46, 20.152], [7.995, 4.346, 20.147], [5.994, 6.246, 20.156], [1.992, 6.247, 20.156], [3.994, 10.083, 21.614], [7.996, 10.083, 21.614], [5.995, 0.557, 21.616], [3.996, 2.454, 21.598], [1.993, 0.556, 21.612], [7.994, 2.454, 21.598], [5.995, 4.352, 21.589], [3.996, 6.256, 21.599], [1.993, 4.354, 21.586], [7.994, 6.256, 21.599], [5.995, 8.164, 21.609], [1.993, 8.167, 21.607], [3.994, 8.165, 23.046], [7.994, 8.165, 23.046], [5.994, 10.081, 23.054], [3.992, 0.564, 23.067], [1.992, 10.083, 23.054], [7.995, 0.564, 23.068], [5.994, 2.451, 23.046], [3.998, 4.354, 23.036], [1.992, 2.451, 23.036], [7.99, 4.354, 23.036], [5.994, 6.246, 23.045], [1.992, 6.258, 23.032]]}, "structure_relaxed_in_r2scan": {"lattice_angstrom": [[8.004, 0.0, 0.0], [0.0, 11.427, 0.0], [3.983, -3.053, 42.986]], "species": ["Co", "Co", "Co", "Co", "Co", "Co", "Co", "Co", "Co", "Co", "Co", "Co", "Al", "Al", "Al", "Al", "Al", "Al", "Al", "Al", "Al", "Al", "Al", "Al", "Co", "Co", "Co", "Co", "Co", "Co", "Co", "Co", "P", "P", "P", "Ga", "Ga", "P", "P", "Ga", "Ga", "In", "In", "P", "P", "In", "In", "P", "P", "P", "P", "Ga", "Ga", "P", "P", "Ga", "Ga", "In", "In", "In", "In", "P", "P", "P", "P", "Ga", "P", "Ga", "P", "Ga", "P", "Ga", "P", "P", "In", "P", "In", "P", "In", "P", "In", "Ga", "P", "Ga", "P", "Ga", "P", "Ga", "P", "P", "In", "P", "In", "P", "In", "P", "In", "Ga", "P", "Ga", "P", "Ga", "P", "Ga", "P", "P", "In", "P", "In", "P", "In", "P", "In", "Ga", "P", "Ga", "P", "Ga", "P", "Ga", "P", "P", "P", "P", "P", "In", "In", "In", "In", "Ga", "Ga", "Ga", "Ga", "P", "P", "P", "P", "P", "P", "In", "In", "P", "P", "In", "In", "Ga", "Ga", "Ga", "Ga", "Al", "Al", "P", "P", "P", "P", "Co", "Co", "Co", "Co", "Co", "Co", "Co", "Co", "Co", "Co", "Co", "Co", "Al", "Al", "Al", "Al", "Al", "Al", "Al", "Al", "Al", "Al", "Al", "Al", "Co", "Co", "Co", "Co", "Co", "Co", "Co", "Co", "Co", "Co", "Co", "Co", "Al", "Al", "Al", "Al", "Al", "Al", "Al", "Al", "Al", "Al", "Al", "Al", "Co", "Co", "Co", "Co", "Co", "Co", "Co", "Co", "Co", "Co", "Co", "Co", "Al", "Al", "Al", "Al", "Al", "Al", "Al", "Al", "Al", "Al", "Al", "Al"], "cartesian_positions_angstrom": [[6.014, 7.401, -18.534], [8.016, 1.7, -18.486], [4.012, 1.7, -18.486], [6.014, 11.218, -18.493], [2.012, 11.215, -18.492], [2.012, 7.373, -18.479], [8.017, 9.305, -18.497], [4.012, 9.304, -18.497], [4.009, 5.524, -18.473], [0.015, 5.524, -18.473], [2.012, 3.612, -18.454], [6.014, 3.618, -18.465], [6.014, 9.268, -17.1], [2.012, 9.262, -17.09], [6.014, 1.684, -17.057], [6.014, 5.54, -17.051], [2.012, 1.683, -17.043], [8.017, 11.23, -17.044], [4.011, 11.23, -17.043], [7.994, 7.414, -17.012], [4.036, 7.414, -17.011], [4.021, 3.617, -16.992], [8.007, 3.617, -16.992], [2.012, 5.498, -16.961], [4.018, 9.378, -15.599], [8.011, 9.377, -15.6], [6.015, 3.482, -15.536], [2.012, 3.54, -15.549], [0.032, 1.635, -15.433], [3.992, 1.636, -15.432], [6.014, 11.2, -15.444], [2.012, 11.184, -15.442], [6.011, 5.706, -14.726], [6.014, 9.043, -14.661], [2.012, 9.021, -14.656], [3.944, 4.452, -14.386], [0.078, 4.451, -14.387], [6.014, 1.727, -14.329], [2.012, 1.727, -14.321], [8.015, 11.143, -13.968], [4.012, 11.143, -13.968], [6.012, 8.715, -12.083], [2.01, 8.761, -12.057], [3.969, 4.183, -11.986], [0.051, 4.184, -11.986], [6.013, 2.704, -11.931], [2.01, 2.613, -11.89], [4.023, 10.269, -11.806], [8.001, 10.269, -11.806], [6.009, 6.998, -10.2], [2.007, 7.018, -10.192], [0.014, 5.68, -10.14], [4.0, 5.68, -10.14], [6.01, 1.291, -9.862], [2.007, 1.246, -9.821], [4.021, 11.446, -9.791], [7.998, 11.446, -9.791], [6.007, 8.473, -8.08], [2.005, 8.49, -8.072], [6.007, 2.935, -7.961], [2.005, 2.934, -7.959], [4.004, 4.476, -8.042], [0.005, 4.476, -8.042], [8.0, 10.027, -7.933], [4.013, 10.027, -7.933], [8.004, 0.0, -6.003], [6.003, 7.021, -6.003], [8.004, 5.714, -6.003], [6.003, 1.308, -6.003], [4.002, 0.0, -6.003], [2.001, 7.021, -6.003], [4.002, 5.714, -6.003], [2.001, 1.308, -6.003], [8.004, 10.119, -4.002], [6.003, 8.57, -4.002], [8.004, 4.406, -4.002], [6.003, 2.857, -4.002], [4.002, 10.119, -4.002], [2.001, 8.57, -4.002], [4.002, 4.406, -4.002], [2.001, 2.857, -4.002], [8.004, 0.0, -2.001], [6.003, 7.021, -2.001], [8.004, 5.714, -2.001], [6.003, 1.308, -2.001], [4.002, 0.0, -2.001], [2.001, 7.021, -2.001], [4.002, 5.714, -2.001], [2.001, 1.308, -2.001], [8.004, 10.119, 0.0], [6.003, 8.57, 0.0], [8.004, 4.406, 0.0], [6.003, 2.857, 0.0], [4.002, 10.119, 0.0], [2.001, 8.57, 0.0], [4.002, 4.406, 0.0], [2.001, 2.857, 0.0], [8.004, 0.0, 2.001], [6.003, 7.021, 2.001], [8.004, 5.714, 2.001], [6.003, 1.308, 2.001], [4.002, 0.0, 2.001], [2.001, 7.021, 2.001], [4.002, 5.714, 2.001], [2.001, 1.308, 2.001], [8.004, 10.119, 4.002], [6.003, 8.57, 4.002], [8.004, 4.406, 4.002], [6.003, 2.857, 4.002], [4.002, 10.119, 4.002], [2.001, 8.57, 4.002], [4.002, 4.406, 4.002], [2.001, 2.857, 4.002], [8.004, 0.0, 6.003], [6.003, 7.021, 6.003], [8.004, 5.714, 6.003], [6.003, 1.308, 6.003], [4.002, 0.0, 6.003], [2.001, 7.021, 6.003], [4.002, 5.714, 6.003], [2.001, 1.308, 6.003], [8.001, 10.094, 7.975], [3.999, 10.094, 7.975], [8.001, 4.428, 8.016], [3.999, 4.428, 8.016], [6.0, 8.56, 8.013], [1.998, 8.56, 8.013], [6.0, 2.869, 8.014], [1.998, 2.869, 8.014], [8.0, 11.355, 9.987], [3.997, 11.355, 9.987], [7.998, 5.798, 9.988], [3.996, 5.798, 9.988], [5.998, 1.215, 9.951], [1.996, 1.214, 9.951], [1.995, 7.098, 10.069], [5.997, 7.099, 10.07], [7.998, 4.319, 11.86], [3.995, 4.319, 11.859], [5.997, 2.784, 11.879], [1.995, 2.783, 11.879], [7.998, 10.21, 12.056], [3.995, 10.21, 12.056], [5.996, 8.509, 12.256], [1.994, 8.507, 12.255], [5.995, 6.442, 14.138], [1.993, 6.442, 14.139], [8.001, 11.429, 14.178], [3.992, 11.429, 14.178], [3.994, 4.505, 14.206], [7.997, 4.505, 14.206], [1.994, 2.373, 14.46], [5.996, 2.373, 14.46], [7.994, 8.262, 14.768], [3.996, 8.262, 14.768], [3.995, 2.423, 15.557], [7.996, 2.423, 15.557], [1.994, 4.338, 15.635], [5.996, 4.337, 15.629], [5.996, 0.557, 15.673], [1.994, 0.558, 15.675], [7.997, 6.313, 15.794], [3.994, 6.313, 15.794], [1.993, 8.189, 15.888], [5.995, 8.188, 15.891], [7.996, 10.017, 15.966], [3.995, 10.017, 15.966], [7.995, 4.326, 17.185], [3.996, 4.326, 17.185], [7.996, 0.578, 17.24], [3.995, 0.578, 17.24], [5.995, 2.44, 17.211], [1.993, 2.44, 17.212], [1.993, 6.248, 17.255], [5.995, 6.247, 17.256], [1.993, 10.098, 17.294], [5.996, 10.098, 17.295], [7.996, 8.149, 17.391], [3.994, 8.149, 17.391], [1.993, 4.336, 18.669], [5.995, 4.335, 18.671], [7.995, 2.457, 18.68], [3.996, 2.457, 18.681], [7.996, 6.228, 18.716], [3.995, 6.228, 18.716], [1.994, 0.568, 18.711], [5.996, 0.568, 18.716], [7.996, 10.092, 18.757], [3.995, 10.092, 18.757], [5.995, 8.164, 18.765], [1.993, 8.164, 18.764], [3.995, 8.161, 20.183], [7.996, 8.161, 20.183], [5.995, 10.081, 20.176], [3.994, 0.563, 20.163], [1.993, 10.082, 20.173], [7.997, 0.563, 20.163], [5.995, 2.455, 20.146], [3.995, 4.342, 20.143], [1.993, 2.454, 20.144], [7.996, 4.342, 20.143], [5.995, 6.244, 20.155], [1.993, 6.245, 20.154], [3.995, 10.078, 21.619], [7.996, 10.078, 21.619], [5.995, 0.555, 21.617], [3.997, 2.453, 21.598], [1.993, 0.555, 21.607], [7.994, 2.453, 21.598], [5.995, 4.346, 21.596], [3.996, 6.25, 21.602], [1.993, 4.347, 21.586], [7.994, 6.25, 21.602], [5.995, 8.163, 21.619], [1.993, 8.166, 21.614], [3.994, 8.163, 23.054], [7.996, 8.163, 23.054], [5.995, 10.08, 23.064], [3.992, 0.562, 23.071], [1.993, 10.083, 23.061], [7.998, 0.562, 23.071], [5.995, 2.446, 23.058], [3.998, 4.349, 23.044], [1.993, 2.447, 23.046], [7.993, 4.349, 23.044], [5.995, 6.242, 23.051], [1.993, 6.253, 23.037]]}}], "notes_on_the_results": {"notes": ["in 1 of its 3 cells the two crystals have mixed, so the interface isn't abrupt: the barrier there is that of the mixed layer found, and not of the contact's own crystal and face, and the interface energy includes the heat of that reaction, as far as this thin cell and short search let it go", "the search could add or remove atoms at the chemical potentials given, as if from a reservoir, and the interface energy includes what that gained; had the two crystals been their only source, with pure elements left over or the alloy's proportions shifted, the same cells would give 1.47 J/m², or less if those elements reacted in turn"]}, "run_times": ["structure search with the learned potential PET-MAD, 5 runs (110 to 227 atoms): 569 to 1,764 s each on 16 vCPUs (AMD EPYC).", "r²SCAN relaxation in our DFT code, 3 runs (112 to 227 atoms): 63 to 294 s each on 16 vCPUs (AMD EPYC).", "r²SCAN single point in our DFT code (112 atoms): 335 s on 16 vCPUs (AMD EPYC).", "r²SCAN single point in our DFT code (160 atoms): 281 s on 16 vCPUs (AMD EPYC).", "r²SCAN single point in our DFT code (227 atoms): 180 s on 60 vCPUs (Intel Xeon)."]}